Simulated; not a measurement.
{"material": "A free film of polar orthorhombic (Pca2₁) ZrO2 with (100) faces, 8 layers of cations thick, with its lattice free, bare", "series": ["A free film of polar orthorhombic (Pca2₁) ZrO2 with (100) faces, 8 layers of cations thick, bare. What changes is the strain.", "A free film of polar orthorhombic (Pca2₁) ZrO2 with (100) faces, with its lattice free, bare. What changes is the thickness.", "A free film of a compound in the phase polar orthorhombic (Pca2₁) with (100) faces, 8 layers of cations thick, with its lattice free, bare. What changes is the compound.", "A free film of ZrO2 with faces that come from the fluorite cube's {100}, 8 layers of cations thick, with its lattice free, bare. What changes is the phase and its face."], "method": "Plane-wave PAW DFT in VASP 6.6.1, with static nuclei and a 600 eV cutoff, on a neutral periodic film of Zr16O32 with 14 Å of vacuum and a dipole correction. It was cut from the crystal's r²SCAN+rVV10 structure (indexed on a cell of 5.273, 5.062 and 5.085 Å at 90.0°, 90.0° and 90.0°), with a face of 5.062 × 5.085 Å at 90.0°. Energies are on a 2×2 k-mesh that is shifted off Γ. Levels are on a 2×2 one with Γ, which can miss a band's edge, and so are HSE06's energies, as differences from r²SCAN+rVV10's. One-shot HSE06 is HSE06's energy and levels on r²SCAN+rVV10's orbitals, without self-consistency. There is no vibrational energy, substrate or electrode. It began as the film that was found at that lattice with the help of the learned potential PET-MAD, whose search is in its own record, and r²SCAN+rVV10 then relaxed its atoms and its face's cell, with steps from PET-MAD. Areas are those before that, and its bonds are compared with the crystal's with that strain undone. Every atom was free, with no symmetry. The other functionals' values are single points on that structure and on its crystal's. By our own marks, a film keeps its phase if at most a twentieth of its middle layers' bonds break, as few are new, and as vectors they lie within 0.35 Å of the crystal's on average. A bond that moves by over 1.2 Å counts as broken.", "known_errors": ["r²SCAN+rVV10's bare surface energies, as means over Wulff shapes, against 17 measured on oxides, nearly all by calorimetry on powders: 28% off on average (our mark is 25%), and 7 are too large in size; the changes between them are 79% off (mark 50%), and 37 of 49 go the right way. This missed our marks. The measurements disagree too: monoclinic ZrO2 has 3.45 J/m² by its heat of solution (Radha et al., 2009), and 1.93 by that of adsorbing water (Drazin and Castro, 2015).", "r²SCAN+rVV10's shifts of the outer atoms, against 18 from diffraction on TiO2, Al2O3, MgO and ZnO: 64% off on average (our mark is 40%), and 12 are too large in size; 16 of 18 have the right sign. This missed our marks.", "The crystals' ionisation energies in HSE06, one-shot or self-consistent, against 9 from photoemission on oxides and GaN: 7% off on average (our mark is 10%), and 3 are too large in size; the changes between them are 71% off (mark 50%), and 24 of 27 go the right way. This missed our marks.", "A search with twice the effort, from another seed, found a lower form, by over 0.02 J/m², in 0 of 40 bare films that keep their phase. The largest gain was 0.00 J/m², or 0% of their mean surface energy.", "The records give the forms so found, but a film with no such start may have missed as much.", "In PBEsol, Quantum ESPRESSO's energies for each area differ from VASP's by 1.1% on average, in 82 of our bare films.", "On average over the 319 of our bare ZrO2 films that had both, one-shot HSE06 differs from self-consistent HSE06 by 0.2% in the energy for each area, +0.05 eV (+0.6%) in the ionisation energy and +0.12 eV (+2.4%) in the gap."], "doubts": ["Some of these results are doubtful; see the notes after them."], "thickness_at_the_crystal's_density_nm": 2.11, "r²SCAN+rVV10_phase": "Of the 70 bonds that its middle has as cut, it has broken 6, and it has made 4 new. As vectors they lie 0.46 Å from the crystal's. The coordination there is 6.6. So it has left its phase, as it was cut. Of the compound's crystals that we calculated, each turned and strained to fit, the nearest to its middle is tetragonal (P4₂/nmc), with the atoms a root-mean-square 0.26 Å off, and the next is cubic P-43m (the rhombohedral R3m phase before any strain), at 0.34 Å. That is no close fit.", "energies": {"about": "The film's energy over that of its crystal, for the area of its two faces, so it's their mean.", "excess_energy_J_per_m2": {"r²SCAN+rVV10": 1.439, "r²SCAN": 1.184, "PBEsol": 1.105, "LDA": 1.353, "one-shot HSE06": 1.048, "HSE06": 1.047, "spread_as_percent_of_the_main_value": 27}, "the_compound's_usual_phase": "monoclinic (P2₁/c)", "the_film's_energy_over_that_phase's_crystal_meV_per_cation": {"r²SCAN+rVV10": 323.8, "r²SCAN": 287.8, "PBEsol": 274.2, "LDA": 311.8, "one-shot HSE06": 272.9, "HSE06": 272.9}, "its_own_crystal's_part_of_that_meV_per_cation": {"r²SCAN+rVV10": 34.8, "r²SCAN": 50.0, "PBEsol": 52.3, "LDA": 40.1, "one-shot HSE06": 62.4, "HSE06": 62.7}}, "r²SCAN+rVV10_stress": {"principal_strains_percent": [6.81, -5.31], "energy_gained_by_freeing_the_lattice_meV_per_cation": 67.4}, "levels_eV": {"the_top's_vacuum_over_the_bottom's": {"r²SCAN+rVV10": 0.0, "r²SCAN": 0.0, "PBEsol": 0.0, "LDA": 0.0, "HSE06": 0.0}, "about_the_edges": "Against the vacuum beside each face. The film's own edges are its last filled and first empty levels, wherever in the film they lie. The levels' k-mesh misses the film's lowest empty level, so its electron affinity and gap aren't given.", "the_film's_own_edges": {"r²SCAN+rVV10": {"top": {"ionisation_energy": 8.26}, "bottom": {"ionisation_energy": 8.26}}, "one-shot HSE06": {"top": {"ionisation_energy": 9.03}, "bottom": {"ionisation_energy": 9.03}}, "HSE06": {"top": {"ionisation_energy": 9.02}, "bottom": {"ionisation_energy": 9.02}}}}, "r²SCAN+rVV10_structure": {"about": "Coordinations are Hoppe's effective ones, with their weighted bond lengths. An anion's charge is Bader's, with its hydrogens'. A face's anions are those down to 1.2 Å under its outer layer of cations.", "space_group_within_0.05_A": "Pmn2_1", "its_cut_leaves_two_like_faces": true, "the_crystal": {"coordination": 6.8, "bond_A": 2.148, "bader_charge_e": 2.68, "anions": ["4 O on 3 cations at 2.12 Å, -1.33 e", "4 O on 4 cations at 2.19 Å, -1.35 e"]}, "layers_of_cations_from_the_top": {"coordination": [5.1, 6.2, 6.6, 6.6, 6.6, 6.6, 6.2, 5.1], "bond_A": [2.075, 2.126, 2.141, 2.14, 2.14, 2.141, 2.126, 2.075], "bader_charge_e": [2.62, 2.66, 2.67, 2.67, 2.67, 2.67, 2.66, 2.62]}, "spacings_between_them_A": [2.481, 2.747, 2.466, 2.736, 2.466, 2.747, 2.481], "their_changes_from_the_crystal's_percent": [-5.9, 4.2, -6.5, 3.8, -6.5, 4.2, -5.9], "each_face's_anions_and_any_foreign_ones_inside": {"top": ["2 O on 2 cations at 1.99 Å, -1.25 e", "2 O on 4 cations at 2.23 Å, -1.37 e"], "bottom": ["2 O on 2 cations at 1.99 Å, -1.25 e", "2 O on 4 cations at 2.23 Å, -1.37 e"]}, "cell_A": [[5.111, 0.307, 0.0], [0.308, 5.112, 0.0], [0.0, 0.0, 34.2]], "fractional_positions": {"O": "0.4831 0.0159 0.7952; 0.9830 0.5159 0.7952; 0.9832 0.0162 0.7405; 0.4833 0.5162 0.7405; 0.4866 0.0196 0.7178; 0.9866 0.5196 0.7178; 0.0511 0.0843 0.6632; 0.5511 0.5843 0.6632; 0.5535 0.0869 0.6414; 0.0535 0.5869 0.6414; 0.9825 0.0162 0.5848; 0.4825 0.5161 0.5848; 0.9825 0.5162 0.5673; 0.4825 0.0161 0.5673; 0.0545 0.0883 0.5104; 0.5545 0.5883 0.5104; 0.0545 0.5882 0.4896; 0.5545 0.0882 0.4896; 0.9825 0.0162 0.4327; 0.4826 0.5161 0.4327; 0.4826 0.0161 0.4152; 0.9826 0.5162 0.4152; 0.0536 0.0868 0.3586; 0.5536 0.5868 0.3586; 0.5512 0.0842 0.3368; 0.0512 0.5842 0.3368; 0.9867 0.0194 0.2822; 0.4867 0.5194 0.2821; 0.4834 0.0159 0.2595; 0.9834 0.5160 0.2595; 0.9832 0.0155 0.2048; 0.4831 0.5155 0.2048", "Zr": "0.2333 0.2660 0.7650; 0.7333 0.7660 0.7650; 0.7309 0.2641 0.6924; 0.2309 0.7641 0.6924; 0.2291 0.2626 0.6121; 0.7291 0.7626 0.6121; 0.2285 0.7623 0.5400; 0.7285 0.2623 0.5400; 0.7285 0.7623 0.4600; 0.2285 0.2623 0.4600; 0.7292 0.2625 0.3879; 0.2292 0.7625 0.3879; 0.2310 0.2639 0.3076; 0.7310 0.7639 0.3076; 0.7334 0.2657 0.2350; 0.2335 0.7657 0.2350"}}, "notes_on_the_results": {"doubts": ["This film has left the phase that it was cut from, so its values are those of what it became, and its energy for each area isn't that phase's surface energy. "]}, "run_times": ["a crystal's r²SCAN+rVV10 relaxation in VASP, with steps from PET-MAD, 10 runs (12 to 24 atoms): 274 to 1,537 s each on 16 vCPUs (AMD EPYC, Intel Xeon).", "a search of the faces with the learned potential PET-MAD, 2 runs (48 atoms): 99 to 329 s each on 16 vCPUs (Intel Xeon).", "a film's r²SCAN+rVV10 relaxation in VASP, with steps from PET-MAD, 3 runs (48 atoms): 586 to 2,136 s each on 16 vCPUs (AMD EPYC, Intel Xeon).", "relaxations with the learned potential PET-MAD (48 atoms): 45 s on 8 vCPUs (Intel Xeon).", "a film's single points in VASP, in r²SCAN+rVV10, r²SCAN, PBEsol and the LDA, with Bader's charges by critic2 (48 atoms): 940 s on 16 vCPUs (Intel Xeon).", "a film's one-shot HSE06 single point in VASP, after one in r²SCAN+rVV10 (48 atoms): 563 s on 16 vCPUs (AMD EPYC).", "a film's HSE06 single point in VASP, after one in r²SCAN+rVV10 (48 atoms): 3,690 s on 32 vCPUs (AMD EPYC).", "a crystal's single points in VASP, in r²SCAN+rVV10, r²SCAN, PBEsol and the LDA, with Bader's charges by critic2 (12 atoms): 202 s on 8 vCPUs (AMD EPYC).", "a crystal's one-shot HSE06 single point in VASP, after one in r²SCAN+rVV10, 3 runs (12 atoms): 118 to 197 s each on 8 vCPUs (AMD EPYC).", "a crystal's HSE06 single point in VASP, after one in r²SCAN+rVV10 (12 atoms): 620 s on 16 vCPUs (AMD EPYC).", "a crystal's single points in VASP, in r²SCAN+rVV10, r²SCAN, PBEsol and the LDA, with Bader's charges by critic2, 2 runs (12 atoms): 179 to 240 s each on 16 vCPUs (AMD EPYC).", "a crystal's HSE06 single point in VASP, after one in r²SCAN+rVV10, 2 runs (12 atoms): 1,148 to 1,197 s each on 32 vCPUs (AMD EPYC).", "a crystal's r²SCAN+rVV10 relaxation in VASP, with steps from PET-MAD, 2 runs (12 atoms): 330 to 446 s each on 8 vCPUs (Intel Xeon)."]}